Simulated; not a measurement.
{"formula": "HoAsSe", "space_group": "Pnma", "property": "lattice thermal conductivity", "of": {"temperature_K": 600}, "method": {"name": "the phonons' Boltzmann equation with three-phonon, four-phonon and isotope scattering but none by electrons, and wave-like tunnelling between branches, on forces from r²SCAN", "program": "Our DFT code, phono3py 4.13 and FourPhonon 1.3, with our own scripts for the force constants", "known_error": "In our test of r²SCAN near 300 K on 44 crystals that are bonded in three dimensions, it lay typically 13% above single crystals' measured values and 50% above polycrystals', and one in ten was off by a factor of 2. None of those was a metal or a magnet, or held hydrogen."}, "notes": ["The crystal is taken as perfectly ordered, and any mixing of its elements on one kind of site, as in a solid solution, would usually lower the conductivity, and greatly if their masses differ widely.", "The conductivity is a mean over directions, for the perfect lattice as it is at 0 K, whether or not that survives to this temperature.", "The force constants were fitted to the forces in 118 randomly displaced supercells, without the long-range forces of Born charges, which need a gap.", "In r²SCAN the crystal has no gap, or one of under 0.1 eV. Heat that electrons carry, which is most of a good metal's, is left out, and so is their scattering of phonons. In our test, InAs, InSb and black phosphorus, whose calculated gaps are under 0.1 eV, came within 13% of their measured conductivities. Cu, TiC and θ-TaN came within 15% of the lattice's part in published calculations that have that scattering, but W was 4 times as high. Al was about 2 to 3.5 times as high as published even without it. TiN, HfN, TaC and NbC, which were checked for their high values, were 4 to 9 times as high as published lattice parts.", "The strongest bonds set the cubic forces' share, which says little of a loosely held atom.", "The carriers' medians are weighted by the heat that each mode carries, and that of the free path needn't be the product of the other two. These medians follow whichever modes still carry the heat, so more scattering can raise them.", "The carriers' speed along a direction is only its part that way, and the figures that name no direction are of the mean.", "Branches are counted from the lowest at each wavevector.", "The phonons' mesh has 675 wavevectors, and a listed mode's share of the heat is that of all its equivalent wavevectors together. The modes nearest Γ also stand for the longer waves that the mesh misses, so their shares, and those of the lowest frequencies, depend on the mesh.", "Tunnelling between branches is in the conductivity, and is left out of the shares of the heat and of the medians.", "The 4f levels of Ho, which scatter phonons and hold heat in a real crystal, are left out.", "The heat capacity and the diffusivity too are the vibrations' alone.", "The supercells' electrons are smeared by 0.2 eV, which weakens any anomaly that comes from the Fermi surface.", "Wavevectors q are in the reciprocal axes of the conventional cell.", "Our tests of these vibrations against measurement had no crystal with a partly filled 4f shell in the core.", "The remaining notes are on the crystal's structure and ground state.", "Ho is calculated as trivalent, with its 4f electrons held in the core, so their moment and levels are left out. Its PAW file is pslibrary's, regenerated with an added f projector that was set by agreement with VASP."], "caution": "Some of these results are doubtful; see the notes after them.", "values": {"conductivity_W_per_m_K": 2.7, "conductivity_by_axis_W_per_m_K": {"a": 1.3, "b": 3.7, "c": 3.2}, "isotopically_pure_conductivity_W_per_m_K": 2.8, "conductivity_in_100_nm_grains_W_per_m_K": 2.4, "conductivity_by_axis_within_one_100_nm_grain_W_per_m_K": {"a": 1.1, "b": 3.2, "c": 2.8}, "frequency_below_which_heat_is_carried_in_100_nm_grains_cm-1": {"50%": 83, "90%": 148}, "percent_of_heat_by_the_lowest_three_branches_in_100_nm_grains": 28, "lattice_thermal_diffusivity_mm2_per_s": 1.5, "isochoric_heat_capacity_MJ_per_m3_K": 1.87, "heat_carriers": {"median_free_path_nm": 8.2, "median_speed_km_per_s": 2.0, "median_lifetime_ps": 4.4, "percent_of_heat_capacity_that_carries_half_the_heat": 4.7}, "heat_carriers_along_the_best_direction": {"median_speed_km_per_s": 1.6, "median_lifetime_ps": 4.2, "percent_of_heat_capacity_that_carries_half_the_heat": 3.6}, "heat_carriers_along_the_worst_direction": {"median_speed_km_per_s": 1.6, "median_lifetime_ps": 5.9, "percent_of_heat_capacity_that_carries_half_the_heat": 0.54}, "frequency_below_which_heat_is_carried_cm-1": {"50%": 76, "90%": 142}, "percent_of_heat_by_frequency_cm-1": {"0 to 40": 23, "40 to 60": 14, "60 to 80": 17, "80 to 100": 13, "100 to 120": 16, "120 to 140": 7, "140 to 160": 3, "160 to 180": 3, "over 180": 4}, "percent_of_heat_by_branch": {"1": 11, "2": 11, "3": 11, "4": 5, "5": 10, "6": 4, "7 to 36": 48}, "modes_that_carry_the_most_heat": [{"branch": 5, "at": "q = (1/3, 1/15, 1/15)", "equivalent_wavevectors": 8, "frequency_cm-1": 44, "speed_km_per_s": 4.2, "lifetime_ps": 7.8, "percent_of_heat": 1.5}, {"branch": 3, "at": "q = (0, 1/15, 0)", "equivalent_wavevectors": 2, "frequency_cm-1": 26, "speed_km_per_s": 4.4, "lifetime_ps": 23, "percent_of_heat": 1.4}, {"branch": 3, "at": "q = (0, 0, 1/15)", "equivalent_wavevectors": 2, "frequency_cm-1": 24, "speed_km_per_s": 4.2, "lifetime_ps": 24, "percent_of_heat": 1.4}, {"branch": 3, "at": "q = (1/3, 0, 0)", "equivalent_wavevectors": 2, "frequency_cm-1": 27, "speed_km_per_s": 4.0, "lifetime_ps": 19, "percent_of_heat": 1.2}, {"branch": 5, "at": "q = (1/3, 1/15, 0)", "equivalent_wavevectors": 4, "frequency_cm-1": 35, "speed_km_per_s": 4.0, "lifetime_ps": 12, "percent_of_heat": 1.2}, {"branch": 5, "at": "q = (1/3, 0, 1/15)", "equivalent_wavevectors": 4, "frequency_cm-1": 35, "speed_km_per_s": 3.8, "lifetime_ps": 13, "percent_of_heat": 1.2}, {"branch": 1, "at": "q = (1/3, 1/15, 1/15)", "equivalent_wavevectors": 8, "frequency_cm-1": 25, "speed_km_per_s": 2.4, "lifetime_ps": 17, "percent_of_heat": 1.0}, {"branch": 3, "at": "q = (0, 1/15, 1/15)", "equivalent_wavevectors": 4, "frequency_cm-1": 38, "speed_km_per_s": 4.6, "lifetime_ps": 8.8, "percent_of_heat": 1.0}], "heat_capacity_weighted_anharmonic_linewidth_percent_of_frequency": 1.8, "cubic_forces_at_classical_thermal_displacements_percent_of_harmonic": 24, "four_phonon_percent_of_heat_carrying_phonons_scattering": 15, "tunnelling_percent_of_conductivity": 6}, "structure": {"cell": {"a": 17.392, "b": 3.876, "c": 3.91}, "sites": [["Ho", "4c", 0.1397, 0.25, 0.2356], ["As", "4c", 0.0017, 0.25, 0.7141], ["Se", "4c", 0.3125, 0.25, 0.2377]], "relaxed_in": "r²SCAN", "starting_structure": "a calculated one from the Materials Project"}, "ground_state": {"method": "r²SCAN", "program": "our DFT code", "energy_above_hull_meV_per_atom": 0, "magnetic_order_without_4f_moments": "none"}, "notes_on_the_results": {"notes": ["The conductivity would be 22% higher without four-phonon scattering, and 3% lower in the relaxation-time approximation.", "Our own correction for the longest sound waves, which phono3py's mesh samples poorly, gives 7% of the conductivity.", "The grains' walls are taken to scatter every phonon. The conductivity in grains includes 0.16 W/(m K) of tunnelling, which was calculated again with the walls' scattering added to the modes' widths. The values by axis within one grain include tunnelling.", "Tunnelling isn't calculated again for the mean values without four-phonon scattering and with one isotope of each element, but is held at 0.16 W/(m K).", "By the fitted force constants, the lowest optical mode at Γ is 38 cm⁻¹, moving the atoms mostly along b, with 67% of its kinetic energy on Ho and 32% on Se; and the lowest mode of the waves that double the cell, at q = (1/2, 0, 0), is 22 cm⁻¹, moving the atoms mostly along b, with 54% of its kinetic energy on Ho, 25% on Se and 22% on As. Under 40 cm⁻¹ the fit can be off by tens of cm⁻¹, and can hide a weak instability. A mode can be low because its atoms are heavy, so these shares needn't show which atom is held most loosely.", "A separate calculation of its harmonic spectrum, by frozen waves, found no imaginary mode at its own wavevectors.", "The remaining notes are on the crystal's structure and ground state.", "Only estimates put some other structures of this formula higher, so one may still be lower. They rest partly on a stored DFT result in VASP's r²SCAN, shifted by a fit to the scale of our DFT code's r²SCAN, and partly on a structure that a learned potential relaxed, and DFT didn't.", "The ground state's bands, in r²SCAN, touch or overlap only slightly, and that functional can close a real gap."]}, "run_times": {"this_property": ["Drawing of randomly displaced supercells: 1 s on 4 vCPUs (Intel Xeon).", "Our DFT code, r²SCAN single point, 122 runs: from 25 s (36 atoms, 30 k-points) to 2.1 min (60 atoms, 32 k-points) on 16 vCPUs (AMD EPYC), summing to 2.6 h.", "phono3py and FourPhonon, phonon Boltzmann transport with three-phonon scattering and randomly sampled four-phonon processes, after a fit of force constants to given forces (12 atoms, 675 three-phonon q-points): 3.4 min on 16 vCPUs (AMD EPYC).", "Together these used 43 vCPU-hours."]}}